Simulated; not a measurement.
{"material": "amorphous SiO₂/largely crystalline HfO₂ with an oxide layer of 50% Nb and 50% Sc", "family": "dipole layers between amorphous silica and largely crystalline hafnia", "design": {"dopant": "Sc", "codopant": "Nb", "share": 50}, "added_cations_1e14_per_cm2": {"Nb": 3.63, "Sc": 3.63}, "method": "Learned potentials made this structure. NEP89 quenched the two films, and PET-MAD relaxed them, and then, with every mass set to 25 u, melted the middle of the stack at 5000 K, held it at 3200 K for 4.5 ps, cooled it to 1400 K in 9 ps and then to 100 K, and relaxed it. r²SCAN at 500 eV (PAW, Γ point, dipole correction) then relaxed it for up to 12 steps, towards 0.12 eV/Å. Atoms tagged 0 stayed where the potentials put them, and those tagged 2 moved as one body. The undoped stacks' and crystalline oxides' values were calculated beforehand in the DFT code, with the same PAW files. A threshold shift is the vacuum step of a blank, which is the same stack with a layer of HfO₂, less this stack's.", "check_against_measurements": "This method missed its check: for six elements, differences between mean shifts were 0.32 V off, where 0.25 was allowed and predicting no change gives 0.44. That supports a large change's direction, and not its size. The other quantities are unchecked. No measured shift was compared for Nb. Measured with Sc alone, in other stacks: −0.05 V for a whole film of its oxide, with fixed charge taken out (Adachi et al., ECS Transactions 11(4), 157, 2007).", "limits": "There is no silicon channel, gate metal or fixed charge, and the layer was put at the interface by hand. The potentials have no explicit long-range electrostatics. PET-MAD's energies favour large dipoles more than r²SCAN's do, so it probably exaggerates differences between layers. The slab's free faces can set its gap. The melt's height is fixed by an assumed volume for each oxide, which the added thickness mostly repeats.", "note": "This is one small glass. Its step scatters from glass to glass by 0.6 to 1.2 V, depending on the layer, so only the mean of many is a prediction. A state's shares are as the DFT code divides it among the atoms, and another division would give other shares.", "zero_of_the_shifts": "The blank only adds HfO₂ to HfO₂, which should shift nothing, yet its vacuum step lies 0.26 ± 0.05 V from that of the stack with no layer, for an unknown cause. So the zero of these shifts is unsure by about that much, and those from the blank were mostly more negative than the measured ones. This layer's mean shift is negative from the blank and positive from the stack with no layer, so the calculation doesn't show which way it moves a threshold.", "threshold_shift_of_all_cells_V": {"mean": -0.1, "standard_error": 0.065, "cells": 128, "mean_from_the_stack_with_no_layer": 0.164}, "r2SCAN": {"vacuum_step_hafnia_less_silica_eV": -1.132, "slab_gap_eV": 3.377, "highest_filled_state_shares": {"Si": 0.0, "O": 0.96, "Hf": 0.04, "Nb": 0.0, "Sc": 0.0}, "lowest_empty_state_shares": {"Si": 0.0, "O": 0.33, "Hf": 0.06, "Nb": 0.6, "Sc": 0.01}, "threshold_shift_V": -0.8, "largest_force_left_eV_per_angstrom": 0.669, "dopants": {"Nb": {"effective_coordination_number": 4.8, "oxygen_bond_angstrom": 1.913, "share_of_its_oxygens_on_Si": 0.22, "share_of_its_oxygens_on_Hf": 0.5}, "Sc": {"effective_coordination_number": 5.57, "oxygen_bond_angstrom": 2.092, "share_of_its_oxygens_on_Si": 0.22, "share_of_its_oxygens_on_Hf": 0.61}}, "Si_O_Si_bridges": 43, "oxygens_on_one_Si": 10, "O_O_bonds": 0}, "structure_from_the_learned_potentials": {"cell_angstrom": [10.5, 10.5, 29.0], "elements": "Si O O O O Si Si O O O Si O Si O O Si Si O Si Si O O O O O O O Si O O Si O O O O O O O Si O Si Si O O Si O Si O O O O Si O O O O Si O O O Si O O Si O O Si O O Si Si Si O Hf Hf O O O O O O O O Hf O Hf O O O O O Hf O Hf O Hf O O O O O Hf Hf O O Hf Hf O O O O O Hf Hf O O O O Hf Hf O O O O Hf Hf O O O O Hf Hf O O Hf Hf O Hf Hf O O O Hf O Nb Sc O O O Sc O O O O O O Sc O O Nb O O Nb O O Nb O Sc", "tags": "000001011011011100101010101100101100001101100101011011011110000110100100221222121111112221212121122121112212111222111122122112111222222112212211111111111111111111111111", "positions_angstrom": [[2.89, 8.423, 5.826], [7.888, 6.806, 6.174], [8.286, 2.009, 7.152], [9.665, 8.575, 5.678], [4.387, 8.602, 5.25], [8.759, 1.565, 13.308], [6.776, 9.222, 8.707], [4.476, 3.69, 9.79], [9.815, 5.016, 12.921], [8.072, 8.752, 7.843], [8.879, 8.61, 14.216], [9.829, 6.623, 10.785], [1.938, 3.24, 6.893], [7.273, 10.499, 9.571], [7.233, 5.196, 13.881], [9.161, 5.356, 9.975], [1.843, 8.073, 8.367], [3.144, 2.26, 6.413], [0.268, 10.447, 12.448], [1.388, 6.0, 6.368], [6.044, 1.855, 10.657], [4.971, 0.527, 5.66], [1.793, 9.894, 12.207], [1.742, 9.541, 5.468], [10.22, 4.142, 9.883], [8.966, 5.626, 8.362], [10.279, 10.497, 10.886], [8.232, 4.58, 12.721], [0.643, 9.047, 7.826], [0.4, 2.81, 6.588], [0.705, 0.918, 9.921], [2.182, 4.626, 6.13], [3.94, 9.199, 10.937], [8.204, 3.033, 13.05], [7.006, 9.18, 5.415], [5.868, 2.868, 6.105], [1.496, 6.551, 7.899], [10.315, 5.756, 6.07], [2.408, 9.444, 10.747], [6.278, 8.173, 9.844], [8.16, 8.385, 6.249], [6.827, 0.458, 11.074], [8.022, 0.75, 12.106], [10.125, 0.452, 6.198], [8.85, 5.644, 6.739], [1.228, 2.263, 10.662], [0.329, 9.528, 6.288], [1.862, 8.109, 9.973], [4.987, 1.571, 8.164], [10.382, 1.408, 13.057], [1.142, 6.982, 12.697], [9.874, 1.693, 7.17], [2.098, 0.12, 9.66], [6.008, 9.778, 11.835], [2.157, 7.042, 5.39], [5.363, 7.605, 12.707], [5.272, 8.287, 11.162], [2.09, 4.768, 10.839], [10.067, 9.452, 13.489], [5.635, 9.435, 7.58], [4.702, 1.822, 6.572], [6.578, 3.609, 8.466], [3.113, 8.473, 7.443], [10.117, 6.532, 12.391], [8.411, 1.07, 14.786], [1.97, 3.516, 8.478], [1.26, 3.703, 9.938], [10.328, 1.296, 8.654], [8.047, 4.34, 6.274], [5.571, 2.606, 9.297], [7.188, 3.207, 6.996], [5.518, 9.542, 5.967], [3.561, 2.154, 21.922], [0.06, 0.684, 23.315], [5.017, 6.97, 17.367], [7.056, 2.154, 21.927], [5.306, 4.641, 23.692], [5.312, 7.082, 23.743], [7.354, 9.182, 14.192], [5.312, 9.891, 23.688], [9.086, 8.716, 15.845], [7.186, 3.866, 18.068], [1.715, 3.916, 15.762], [3.651, 10.0, 19.51], [0.292, 6.211, 17.993], [8.774, 2.446, 18.207], [0.058, 4.682, 21.735], [0.055, 7.405, 21.93], [0.066, 9.933, 21.731], [0.224, 3.682, 18.114], [1.813, 9.888, 23.686], [3.609, 4.72, 19.614], [3.558, 4.682, 21.736], [1.766, 2.047, 18.527], [0.059, 2.156, 21.929], [6.897, 5.087, 19.587], [1.946, 8.619, 20.057], [3.559, 7.403, 21.932], [8.807, 4.641, 23.69], [8.786, 6.094, 19.497], [7.063, 7.401, 21.924], [0.043, 4.872, 16.4], [8.863, 7.494, 17.808], [7.284, 1.325, 17.351], [1.813, 1.83, 23.738], [3.562, 0.684, 23.313], [7.577, 10.289, 16.048], [8.805, 7.086, 23.75], [5.358, 0.633, 19.119], [3.403, 3.414, 18.003], [8.91, 3.535, 20.027], [3.565, 9.928, 21.731], [7.059, 5.935, 23.319], [8.807, 3.271, 22.217], [8.618, 0.842, 19.644], [0.002, 1.141, 18.052], [3.513, 8.411, 18.05], [1.882, 6.062, 19.869], [7.058, 0.686, 23.318], [8.808, 8.521, 22.215], [5.332, 8.832, 20.109], [1.806, 4.638, 23.691], [8.813, 9.894, 23.683], [1.763, 0.635, 19.917], [10.356, 10.187, 19.602], [1.808, 8.519, 22.214], [8.812, 8.798, 20.069], [5.299, 3.689, 20.133], [3.19, 0.75, 17.832], [5.307, 1.834, 23.745], [5.308, 3.274, 22.217], [5.312, 8.519, 22.216], [1.803, 7.08, 23.744], [7.059, 9.931, 21.734], [0.054, 5.934, 23.32], [7.018, 10.021, 19.608], [1.831, 3.452, 20.092], [1.81, 3.272, 22.215], [3.556, 5.933, 23.322], [6.962, 6.499, 17.8], [8.807, 1.834, 23.744], [7.06, 4.679, 21.736], [10.48, 4.952, 19.696], [9.019, 3.552, 16.271], [2.177, 7.109, 14.305], [5.414, 6.04, 14.014], [3.374, 5.676, 14.589], [5.582, 10.448, 15.797], [4.462, 6.764, 10.572], [7.425, 4.839, 16.266], [0.228, 8.651, 18.219], [7.492, 9.109, 17.836], [5.437, 7.611, 15.487], [5.093, 6.085, 19.342], [4.699, 4.746, 12.548], [8.996, 7.288, 13.302], [5.281, 9.131, 14.181], [4.381, 2.687, 15.704], [3.159, 8.618, 14.446], [3.523, 4.199, 16.179], [8.924, 6.135, 16.275], [3.165, 5.95, 17.576], [3.974, 5.062, 10.949], [5.314, 5.182, 16.181], [7.972, 4.907, 11.086], [1.826, 7.456, 18.54], [0.999, 6.755, 15.62], [5.05, 1.356, 17.18]]}, "structure_after_r2SCAN": {"cell_angstrom": [10.5, 10.5, 29.0], "elements": "Si O O O O Si Si O O O Si O Si O O Si Si O Si Si O O O O O O O Si O O Si O O O O O O O Si O Si Si O O Si O Si O O O O Si O O O O Si O O O Si O O Si O O Si O O Si Si Si O Hf Hf O O O O O O O O Hf O Hf O O O O O Hf O Hf O Hf O O O O O Hf Hf O O Hf Hf O O O O O Hf Hf O O O O Hf Hf O O O O Hf Hf O O O O Hf Hf O O Hf Hf O Hf Hf O O O Hf O Nb Sc O O O Sc O O O O O O Sc O O Nb O O Nb O O Nb O Sc", "tags": "000001011011011100101010101100101100001101100101011011011110000110100100221222121111112221212121122121112212111222111122122112111222222112212211111111111111111111111111", "positions_angstrom": [[2.89, 8.423, 5.826], [7.888, 6.806, 6.174], [8.286, 2.009, 7.152], [9.665, 8.575, 5.678], [4.387, 8.602, 5.25], [8.941, 1.573, 13.132], [6.776, 9.222, 8.707], [4.436, 3.703, 9.723], [10.078, 5.018, 12.865], [8.072, 8.752, 7.843], [9.16, 8.606, 13.926], [10.202, 6.52, 10.645], [1.938, 3.24, 6.893], [7.208, 10.522, 9.545], [7.485, 5.247, 13.715], [9.324, 5.346, 9.91], [1.843, 8.073, 8.367], [3.144, 2.26, 6.413], [0.536, 10.462, 12.332], [1.388, 6.0, 6.368], [6.095, 1.968, 10.642], [4.971, 0.527, 5.66], [2.099, 10.068, 12.022], [1.742, 9.541, 5.468], [10.246, 4.029, 9.817], [8.966, 5.626, 8.362], [10.466, 10.377, 10.802], [8.484, 4.61, 12.608], [0.643, 9.047, 7.826], [0.4, 2.81, 6.588], [0.786, 0.882, 9.827], [2.182, 4.626, 6.13], [4.154, 9.293, 10.508], [8.409, 3.055, 12.88], [7.006, 9.18, 5.415], [5.868, 2.868, 6.105], [1.496, 6.551, 7.899], [10.315, 5.756, 6.07], [2.603, 9.558, 10.549], [6.421, 8.105, 9.814], [8.16, 8.385, 6.249], [6.856, 0.563, 11.038], [8.196, 0.802, 11.905], [10.125, 0.452, 6.198], [8.85, 5.644, 6.739], [1.304, 2.191, 10.63], [0.329, 9.528, 6.288], [1.947, 8.186, 9.963], [4.987, 1.571, 8.164], [10.564, 1.404, 12.907], [1.383, 7.023, 12.723], [9.874, 1.693, 7.17], [2.201, 0.178, 9.433], [5.955, 10.018, 11.854], [2.157, 7.042, 5.39], [5.503, 7.651, 12.433], [5.226, 8.134, 10.905], [2.085, 4.681, 10.91], [10.479, 9.407, 13.402], [5.635, 9.435, 7.58], [4.702, 1.822, 6.572], [6.578, 3.609, 8.466], [3.113, 8.473, 7.443], [10.435, 6.51, 12.257], [8.625, 1.047, 14.601], [1.97, 3.516, 8.478], [1.294, 3.641, 9.942], [10.328, 1.296, 8.654], [8.047, 4.34, 6.274], [5.563, 2.626, 9.275], [7.188, 3.207, 6.996], [5.518, 9.542, 5.967], [3.876, 2.184, 21.382], [0.375, 0.714, 22.775], [5.42, 7.052, 17.01], [7.371, 2.184, 21.387], [5.621, 4.671, 23.152], [5.626, 7.112, 23.203], [7.677, 9.226, 13.809], [5.627, 9.921, 23.148], [9.28, 8.627, 15.554], [7.434, 3.694, 17.578], [2.038, 4.128, 15.154], [3.948, 10.004, 19.022], [0.671, 6.08, 17.42], [9.103, 2.347, 17.811], [0.372, 4.712, 21.195], [0.37, 7.435, 21.39], [0.381, 9.963, 21.191], [0.52, 3.572, 17.598], [2.128, 9.918, 23.146], [3.936, 4.769, 19.092], [3.873, 4.712, 21.196], [2.077, 2.023, 18.022], [0.374, 2.186, 21.389], [7.242, 4.992, 19.074], [2.172, 8.721, 19.492], [3.874, 7.433, 21.392], [9.122, 4.671, 23.151], [9.154, 6.043, 19.004], [7.378, 7.431, 21.384], [0.252, 4.684, 15.89], [9.141, 7.446, 17.425], [7.592, 1.053, 17.215], [2.128, 1.86, 23.198], [3.876, 0.714, 22.773], [7.743, 10.179, 15.741], [9.12, 7.116, 23.21], [5.565, 0.734, 18.716], [3.718, 3.399, 17.493], [9.215, 3.537, 19.509], [3.88, 9.958, 21.192], [7.374, 5.965, 22.779], [9.122, 3.301, 21.677], [9.031, 0.831, 19.274], [0.337, 1.054, 17.555], [3.858, 8.4, 17.621], [2.195, 6.131, 19.334], [7.373, 0.716, 22.778], [9.123, 8.551, 21.675], [5.652, 8.887, 19.58], [2.121, 4.668, 23.151], [9.128, 9.924, 23.143], [2.109, 0.718, 19.46], [10.736, 10.131, 19.108], [2.123, 8.549, 21.675], [9.088, 8.792, 19.502], [5.601, 3.673, 19.593], [3.47, 0.733, 17.29], [5.622, 1.864, 23.205], [5.623, 3.304, 21.677], [5.627, 8.549, 21.676], [2.118, 7.11, 23.204], [7.374, 9.961, 21.194], [0.369, 5.964, 22.78], [7.309, 10.139, 19.058], [2.138, 3.511, 19.547], [2.124, 3.302, 21.675], [3.871, 5.963, 22.782], [7.331, 6.322, 17.32], [9.122, 1.864, 23.204], [7.375, 4.709, 21.196], [10.88, 4.931, 19.154], [9.263, 3.421, 15.814], [2.563, 7.572, 14.177], [5.705, 6.206, 13.796], [3.658, 6.068, 14.343], [5.834, 10.623, 15.375], [4.358, 6.746, 10.397], [7.705, 4.796, 15.847], [0.445, 8.566, 17.765], [7.523, 8.904, 17.422], [5.802, 7.779, 15.159], [5.483, 6.093, 18.927], [4.85, 4.77, 12.444], [9.23, 7.333, 12.961], [5.589, 9.371, 13.733], [4.716, 2.85, 15.233], [3.577, 9.023, 13.962], [3.818, 4.339, 15.72], [9.302, 6.045, 15.807], [3.586, 5.92, 17.167], [3.96, 5.03, 10.925], [5.63, 5.273, 15.755], [8.15, 5.016, 11.036], [2.108, 7.476, 17.919], [1.837, 7.62, 15.819], [5.263, 1.504, 16.797]]}, "run_times": ["melt and quench of 2 cells with the learned potential PET-MAD, 64 runs (168 atoms): 2,104 to 5,550 s each on 4 vCPUs (AMD EPYC, Intel Xeon).", "r²SCAN relaxation, 128 runs (168 atoms): 101 to 1,248 s each on 16 vCPUs (AMD EPYC, Intel Xeon).", "HSE06 single point, 4 runs (168 atoms): 422 to 907 s each on 16 vCPUs (AMD EPYC, Intel Xeon)."]}